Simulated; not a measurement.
{"property": "binding of a point defect to a dislocation", "host": "BAs", "host_structure": "zinc-blende", "dislocation": "90° Shockley partial", "burgers_vector": "1/6⟨112⟩, 1.95 Å long", "line": "⟨110⟩", "glide_plane": "{111}", "core": "As core", "form": "glide set, with the double-period reconstruction", "defect": "Au in place of B", "series": ["Substitutes for B, and its vacancy, at the 90° Shockley partial (As core; double period) in BAs, by defect", "Au in place of B at the dislocations of BAs, by dislocation"], "definition": "The defect's energy in the perfect crystal less that at its best place found at the core, each over the same cell without it, so that a positive value means attraction. The defect is defined by the atoms added and removed, and may take any shape. The main value has the Fermi level 15% of the way up each method's own gap, which is about as near to the middle as the clean cores stay neutral in both r²SCAN and HSE06, and on each side the charge that HSE06 makes stable there, among those found. The cores' own bands keep their filling.", "cell": "A periodic cell of 576 atoms, 13.5 Å long along the line, has two straight dislocations of opposite sign, joined by a ribbon of intrinsic stacking fault. Each lies 17 Å from the nearest other, and the cell was strained to cancel its mean stress, except along the line. The two cores are chemically unlike, and can carry opposite charges, which shifts each one's electrostatic potential. One dislocation takes the defect.", "method": "Plane-wave PAW DFT in our DFT code, at 0 K, with no vibrations or spin–orbit coupling. Every run has a cutoff of 330 eV (the middle of its fade, and below the program's default for many elements), with our DFT code's larger frozen core for As, and Gaussian smearing of 0.01 eV. r²SCAN relaxed the structures, at its own lattice. The values in HSE06 and a dielectric-dependent r²SCAN hybrid (10.7% exact exchange, which is 1/ε∞ in r²SCAN) are single points on those. Each supercell's energy follows our DFT code's search for lower electronic states, magnetic ones included. The reference is a perfect supercell of 576 atoms with the same length along the line. Forces are under 0.02 eV/Å, at the k-point (¼, ¼, ¼). Charged cells have Kumagai and Oba's correction, with r²SCAN's static permittivity (a mean of 9.4), and the two cells are aligned by the potential at the atoms farthest from the cores. A charge counts only where our own test finds its carriers bound to the defect, and not spread through the cell or along a core. A carrier that only a hybrid's own relaxation would trap is missed.", "search": "At the core the learned potential PET-MAD made 65 relaxations, from unlike sites and from random leaps. At each charge of the main search another learned potential relaxed 45 starts. DFT relaxed 28 structures: the lowest of those and some sites picked for their strain or bonding, and at other charges its own lowest and some with a bond opened. The perfect crystal was searched likewise, with 9 in DFT.", "known_errors": "This kind of calculation missed its small check against measurements. In Si, r²SCAN binds neutral O 44% and neutral B 90% more strongly than measured, and neutral Au 53% more weakly, though measurements average over sites. A weaker check of sites, mostly against images of nitride alloys, passed with 9 of 10: in eight cases in GaN, AlN and diamond (four from one experiment) r²SCAN puts the solute on the observed side of the core, as its size alone would, and in GaN it picks the dislocation that gathers more Al, but not the one that gathers more Mg. Binding energies in other hosts, and the charge levels, are unchecked. In 15 repeats, a cell with 1.8 times the atoms changed r²SCAN's binding by 0.025 eV (3%) on average, and by up to 0.08 eV (20%) for a charged dopant in GaAs. In 5, a longer line changed it by 0.016 eV (1%) on average. In 29 random cases, two searches from different seeds, one twice as wide and neither with exchanges of atoms, gave main values within 0.05 eV in 25. For a vacancy and an interstitial in SiC they differed by 0.6 and 0.7 eV (19 and 66%). In 6 cases the energy at some charge differed by over 0.1 eV, so the other charges and the levels are less sure. On 67 bindings in 14 semiconductors, r²SCAN in VASP differed by 0.024 eV (2%) on average, and at most by 0.18 eV (43%), for Cu in InP. That leaves out five in which VASP ended in another spin state, and those in which it gave no value. In 58 tests of r²SCAN, PBEsol and RPBE on small cells, these settings gave forces within 0.5% of those at 600 eV with the default cores.", "doubts": ["A charged defect's binding here includes the electrostatic potential of a charged line, which depends on the distance to the other core, and in a real crystal on its screening.", "Some of these results are doubtful; see the notes after them."], "charge": {"at_the_core": -2, "in_the_perfect_crystal": 0}, "binding_energy_eV": {"r²SCAN": 2.8, "HSE06": 2.51, "dielectric-dependent r²SCAN hybrid": 2.54}, "agreement": "All find attraction. They span 0.29 eV, or 11% of their mean size.", "by_charge": {"+2": {"r²SCAN at the core": "leaves holes in a band", "r²SCAN in the perfect crystal": "4 As at 2.36–2.40 Å, 0.0 μB, and metastable, as freeing carriers to a band gains 0.13 eV"}, "+1": {"r²SCAN at the core": "leaves holes in a band", "r²SCAN in the perfect crystal": "4 As at 2.35–2.40 Å, 1.0 μB"}, "0": {"r²SCAN at the core": "4 As at 2.39–2.44 Å, 0.0 μB, and metastable, as freeing carriers to a band gains 0.21 eV", "r²SCAN in the perfect crystal": "4 As at 2.36–2.37 Å, 0.0 μB"}, "−1": {"r²SCAN at the core": "4 As at 2.38–2.44 Å, 1.0 μB, and metastable, as freeing carriers to a band gains 0.37 eV", "r²SCAN in the perfect crystal": "4 As at 2.35–2.39 Å, 1.0 μB"}, "−2": {"r²SCAN at the core": "5 As at 2.38–2.77 Å, 0.0 μB", "r²SCAN in the perfect crystal": "4 As at 2.35 Å, 0.0 μB", "binding_eV": {"r²SCAN": 4.03, "HSE06": 4.01}}}, "charge_levels": {"about": "Transitions between the charges that count, in eV above the perfect crystal's valence edge, so with no shallow, hydrogen-like ones. HSE06 has only the charges that r²SCAN makes stable, or nearly so, in or near its gap, at the core or in the crystal. The core's are given only within the window in which the clean core stays neutral, as judged by the clean array's bands and by opening a bond to trap two carriers. Here it's narrowed by a deeper trap, which separate runs found by relaxing a guest's charged form without the guest.", "r²SCAN": {"crystal's_gap": 1.4, "in_the_perfect_crystal": {"+1/0": 0.11, "0/−1": 0.53, "−1/−2": 1.12}, "window": [0.11, 0.23], "at_the_core": "none found", "binding_eV_with_the_Fermi_level_at_the_window's_ends": [2.6, 2.84]}, "HSE06": {"crystal's_gap": 1.84, "in_the_perfect_crystal": {"+1/0": 0.21, "0/−1": 0.7, "−1/−2": 1.36}, "window": [0.13, 0.6], "at_the_core": "none found", "binding_eV_with_the_Fermi_level_at_the_window's_ends": [2.14, 3.16]}}, "by_place": {"about": "r²SCAN's binding at each unlike place that it relaxed, with the charge 0 there and in the perfect crystal. It leaves out 3 where the defect didn't hold that charge or the other dislocation changed, which may be lower.", "columns": ["x from the core's middle (Å)", "y", "the clean site's volume (% over the crystal's)", "nearest atoms", "binding (eV)"], "rows": [[2.1, 2.6, 9.9, "4 As at 2.39–2.44 Å", 2.17], [-0.4, 0.0, 1.2, "4 As at 2.33–2.39 Å", 1.97], [-0.9, 2.6, 7.4, "4 As at 2.39–2.45 Å", 1.96], [-0.9, 2.6, 7.6, "4 As at 2.39–2.44 Å", 1.61], [9.0, 8.4, 0.3, "4 As at 2.35–2.38 Å", 0.13, "between the dislocations"], [-2.7, -2.2, -4.3, "4 As + 1 B at 2.34–2.54 Å", -0.02]]}, "structures_in_r²SCAN": {"about": "Of the main states. Atoms are given in Å from the guest, with z along the line, and at the core y normal to {111}. The crystal's nearest neighbours are 2.07 Å apart. A Löwdin charge depends on its basis, and suits only a comparison of the two places.", "clean_core": {"period_ang": 6.77, "in_6.77_ang_of_line": {"rings_of_3_4_5_or_7_atoms": {"5": 4, "7": 8}, "atoms_without_their_four_usual_neighbours": {"As bonded to 1 As and 3 B": 4}}, "shortest_and_longest_bonds_ang": {"B–As": [2.02, 2.24], "As–As": [2.54, 2.55]}, "least_and_greatest_bond_angle_deg": [94, 134]}, "at_the_core": {"ang_from_the_core's_middle": 0.2, "side": "level with its middle", "clean_site's_Voronoi_volume_percent_over_the_crystal's": 1.2, "clean_site's_neighbours": {"As": 4}, "electron's_potential_energy_at_the_clean_site_over_the_far_atoms'_eV": -0.84, "nearest_atoms": "5 As at 2.38–2.77 Å", "ang_off_its_site": 0.5, "host_atoms_that_moved_over_0.3_bonds": 2, "Lowdin_charge_e": 0.75, "moment_added_to_the_cell_muB": 0.0, "charge_correction_eV": 0.37, "atoms": ["Au 0.00 0.00 0.00", "As -0.14 -0.74 2.26", "As -0.14 -0.74 -2.26", "As 0.33 2.44 0.00", "As -2.42 -0.64 0.00", "As 2.72 -0.55 0.01", "B 0.19 -2.71 -1.81", "B 0.19 -2.71 1.81", "As 1.12 -3.27 0.00", "B -0.71 2.95 1.71", "B -0.71 2.95 -1.71", "B -3.26 0.17 -1.67", "B -3.26 0.17 1.67", "B 0.96 0.23 -3.56", "B 0.96 0.23 3.56", "B -2.59 -2.68 0.00"]}, "in_the_perfect_crystal": {"nearest_atoms": "4 As at 2.36–2.37 Å", "ang_off_its_site": 0.04, "host_atoms_that_moved_over_0.3_bonds": 0, "Lowdin_charge_e": 0.72, "moment_added_to_the_cell_muB": 0.0, "relaxation_volume_from_the_cell's_pressure_ang3": 19.0, "atoms": ["Au 0.00 0.00 0.00", "As -2.17 -0.91 0.01", "As 0.14 2.35 0.01", "As 1.08 -0.77 -1.96", "As 1.08 -0.77 1.97", "B -0.92 2.78 -1.70", "B -2.93 -0.06 -1.70", "B -2.93 -0.06 1.71", "B -0.92 2.78 1.71", "B 2.98 -0.01 1.73", "B 2.98 -0.01 -1.73", "B 1.00 -2.80 1.73", "B 1.00 -2.81 -1.73", "B 0.03 -0.02 -3.49", "B 0.03 -0.02 3.50", "B 2.07 2.87 0.00", "B -2.01 -2.91 0.00"]}}, "notes_on_the_results": {"doubts": ["Atoms over two bonds from the defect moved by up to 0.9 Å, so the core has shifted or been rebuilt, and the value holds for one defect in each 14 Å of line."]}, "run_times": ["r²SCAN relaxation of the host alone in the dipole's cell, with a search for lower electronic states, in our DFT code (576 atoms): 20 s on one H100.", "a search of a defect's sites and shapes, with the learned potential PET-MAD, 2 runs (576 atoms): 396 to 465 s each on 16 vCPUs (AMD EPYC).", "r²SCAN relaxation of the defect in the dipole's cell, with a search for lower electronic states, in our DFT code, 28 runs (576 atoms): 32 to 79 s each on one H100.", "relaxations with a learned potential, and not DFT, 10 runs (576 atoms): 4 to 14 s each on one shared H100.", "r²SCAN relaxation of the host after the guest has left, in the dipole's cell, with a search for lower electronic states, in our DFT code, 2 runs (576 atoms): 22 to 26 s each on one H100.", "HSE06 single point of the defect in the dipole's cell, with a search for lower electronic states, in our DFT code, 2 runs (576 atoms): 39 to 44 s each on one H100.", "HSE06 single point of the host alone in the dipole's cell, with a search for lower electronic states, in our DFT code (576 atoms): 34 s on one H100.", "r²SCAN relaxation of carriers that the clean core traps, in the dipole's cell, with a search for lower electronic states, in our DFT code, 2 runs (576 atoms): 22 s each on one H100.", "HSE06 single point of carriers that the clean core traps, in the dipole's cell, with a search for lower electronic states, in our DFT code (576 atoms): 34 s on one H100.", "dielectric-dependent r²SCAN hybrid single point of the defect in the dipole's cell, with a search for lower electronic states, in our DFT code (576 atoms): 49 s on one H100.", "dielectric-dependent r²SCAN hybrid single point of the host alone in the dipole's cell, with a search for lower electronic states, in our DFT code (576 atoms): 42 s on one H100.", "r²SCAN relaxation of the host alone in the perfect supercell, with a search for lower electronic states, in our DFT code (576 atoms): 20 s on one H100.", "r²SCAN relaxation of the defect in the perfect supercell, with a search for lower electronic states, in our DFT code, 9 runs (576 atoms): 27 to 77 s each on one H100.", "HSE06 single point of the defect in the perfect supercell, with a search for lower electronic states, in our DFT code, 5 runs (576 atoms): 40 to 103 s each on one H100.", "HSE06 single point of the host alone in the perfect supercell, with a search for lower electronic states, in our DFT code (576 atoms): 38 s on one H100.", "dielectric-dependent r²SCAN hybrid single point of the defect in the perfect supercell, with a search for lower electronic states, in our DFT code (576 atoms): 87 s on one H100.", "dielectric-dependent r²SCAN hybrid single point of the host alone in the perfect supercell, with a search for lower electronic states, in our DFT code (576 atoms): 47 s on one H100."]}